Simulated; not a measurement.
{"formula": "SnTe5", "space_group": "P2/m", "property": "plasma frequency and Fermi velocity", "method": {"name": "r²SCAN+rVV10", "program": "The DFT code and BoltzTraP2 26.3.1", "known_error": "In our tests on 28 metals, its plasma frequencies missed the measured ones by 13% in the median and were mostly too high, most of all in the magnets Fe and FeSn, at 1.7 and 2.6 times the measured."}, "notes": ["BoltzTraP2 interpolated the bands from 2232 irreducible k-points. The sums over the Fermi surface are at 300 K, without spin–orbit coupling. The plasma frequency is Drude's, unscreened. All electrons are taken to have one mean free path λ, which isn't calculated. Correlations that make electrons heavier are left out."], "structure": {"cell": {"a": 5.629, "b": 4.244, "c": 8.106, "beta": 94.69}, "sites": [["Sn", "1a", 0, 0, 0], ["Te", "1f", 0, 0.5, 0.5], ["Te", "2m", 0.2882, 0, 0.3359], ["Te", "2n", 0.3327, 0.5, 0.8623]], "relaxed_in": "r²SCAN+rVV10", "starting_structure": "a calculated one from the Alexandria database"}, "values": {"plasma_frequency_eV": 4.32, "rms_fermi_velocity_1e5_m_per_s": 7.56, "resistivity_times_mean_free_path_1e-16_ohm_m2": 21.3, "lowest_plasma_frequency_eV": 3.75, "highest_plasma_frequency_eV": 4.96, "resistivity_times_mean_free_path_along_best_axis_1e-16_ohm_m2": 16.7, "resistivity_times_mean_free_path_along_worst_axis_1e-16_ohm_m2": 27.4}, "ground_state": {"method": "r²SCAN+rVV10", "program": "dft", "energy_above_hull_meV_per_atom": 42, "magnetic_order": "none"}, "notes_on_the_results": {"notes": ["The plasma frequency is 4.96 eV at 42° from the normal to the ab plane, 4.17 at 42° from a and 3.75 along b, with a root mean square of 4.32.", "The resistivity times λ is 16.7 × 10⁻¹⁶ Ω m² at 41° from the normal to the ab plane, 22.6 at 41° from a and 27.4 along b, with a harmonic mean of 21.3."]}, "run_times": {"this_property": ["r²SCAN+rVV10 single point with band energies, 7 runs (6 atoms, 240 k-points): from 7 s (bands at 117 k-points) to 34 s (bands at 2,232 k-points) on 16 vCPUs (AMD EPYC), summing to 97 s.", "BoltzTraP2, band interpolation and Boltzmann transport, 4 runs (6 atoms, 4 bands): from 7 s (117 irreducible k-points) to 29 s (2,232 irreducible k-points) on 4 vCPUs (AMD EPYC), summing to 52 s.", "Together these used 29 vCPU-minutes."]}}